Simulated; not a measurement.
{"material": "amorphous Si₀.₇Ge₀.₃O₂ on GaN", "family": "amorphous insulators on GaN and silicon carbide", "design": {"channel": "GaN", "host": "Si", "guest": "Ge", "share": 0.3, "nitrogen": 0}, "what": "one periodic stack of amorphous Si₀.₇Ge₀.₃O₂ and GaN(0001), with two interfaces", "formula": "Ga120Ge12H18N120O89Si28", "method": "Quenched from the melt with the learned potential PET-MAD, and partly relaxed in r²SCAN with the channel's inner planes held. The barriers use this stack's line-up, HSE06 edges for the channel, and dielectric-dependent PBE0 edges for the vibrating glass. The channel is two mirrored halves, whose backs are capped with hydrogen and face each other across a gap.", "check_against_measurements": {"summary": "Barriers for holes were compared with 18 photoemission values from three groups, mostly of simple oxides on GaN. A change of insulator within one group's values was 0.63 eV off, against 1.03 eV for predicting no change, but among the metal oxides alone it was hardly better than predicting no change. Barriers for electrons failed the same check (1.6 eV off, no better than no change), and oxynitrides, the interface's own dipole and the other properties are unchecked.", "properties": {"barrier for holes": {"bar": "missed, with an error in a change of 0.63 eV, where 0.5 was allowed and predicting no change gives 1.03", "least_change_taken_as_resolved": "0.65 eV"}}, "failed": {"barrier for electrons": "an error in a change of 1.63 eV, against a bar of 0.50 and 1.60 for predicting no change"}}, "known_limit": "Against 12 measured cases on GaN and SiC, ten of this method's conduction edges were within about 0.8 eV, as often high as low. MgO's was about 3 eV too low, and that of an oxide of Al and Ti 1.5 eV too high. So a change in the barrier for electrons between insulators was no better than predicting none.", "caveats": ["By our own rule, a cell is partly crystallised if its cations' strongest Bragg peak is over half a perfect crystal's. Glassy ones have 0.15 to 0.4 of it, and some lie between.", "The hybrid's gaps of these glasses can miss those of real films by about 2 eV either way. Silica's is 9.9 eV against a measured 8.9 (Afanas'ev and Stesmans, 2000), and MgO's barriers on GaN are 2.3 eV for holes and 0.1 for electrons, against a measured 1.2 and 2.8 (Supardan and colleagues, 2019)."], "against_photoemission": "This very pair wasn't compared. In the check's SiO₂ on GaN, the barrier for holes is within 0.1 eV of the median of 2 series of measurements (whose values span 1.2 eV). This design may miss by another amount.", "quench_ps": 13.8, "partly_crystallised": false, "strongest_bragg_peak_of_the_cations": 0.256, "barriers_ev": {"electrons": 3.117, "holes": 1.884}, "r2scan_gap_at_one_k_point_ev": 1.874, "largest_force_left_ev_angstrom": 0.126, "structure_from_learned_potential": {"lattice_angstrom": [[9.567, 5.524, 0.0], [-9.567, 5.524, 0.0], [0.0, 0.0, 48.864]], "sites_fractional": [["Ga", 0.0027, 0.4937, 0.5722], ["Ga", 0.1757, 0.84, 0.5701], ["Ga", 0.9928, 0.9867, 0.5771], ["Ga", 0.1687, 0.3287, 0.5689], ["Ga", 0.3367, 0.6646, 0.5735], ["Ga", 0.3312, 0.1558, 0.5743], ["Ga", 0.4943, 0.4907, 0.5747], ["Ga", 0.6679, 0.83, 0.5741], ["Ga", 0.497, 0.9872, 0.5738], ["Ga", 0.672, 0.3309, 0.5761], ["Ga", 0.8408, 0.6595, 0.5726], ["Ga", 0.8288, 0.1588, 0.5772], ["N", 0.1707, 0.6672, 0.562], ["N", 0.3404, 0.9988, 0.5585], ["N", 0.1621, 0.1574, 0.5626], ["N", 0.3311, 0.4983, 0.5593], ["N", 0.5006, 0.8242, 0.5589], ["N", 0.4999, 0.3256, 0.5628], ["N", 0.6679, 0.6586, 0.5632], ["N", 0.835, 0.9974, 0.5618], ["N", 0.6637, 0.1601, 0.5626], ["N", 0.8356, 0.4932, 0.5595], ["N", 0.0048, 0.8313, 0.5603], ["N", 0.9983, 0.3229, 0.5609], ["Ga", 0.1677, 0.6666, 0.5208], ["Ga", 0.3353, 0.0005, 0.5196], ["Ga", 0.1656, 0.1636, 0.5212], ["Ga", 0.3341, 0.5012, 0.5198], ["Ga", 0.5002, 0.8327, 0.5202], ["Ga", 0.5007, 0.332, 0.5219], ["Ga", 0.6664, 0.666, 0.5217], ["Ga", 0.8337, 0.0004, 0.5219], ["Ga", 0.6663, 0.1659, 0.5221], ["Ga", 0.8328, 0.4987, 0.5204], ["Ga", 0.0003, 0.8338, 0.5205], ["Ga", 0.9981, 0.3309, 0.5206], ["N", 0.0, 0.5, 0.508], ["N", 0.1667, 0.8333, 0.508], ["N", 0.0, 0.0, 0.508], ["N", 0.1667, 0.3333, 0.508], ["N", 0.3333, 0.6667, 0.508], ["N", 0.3333, 0.1667, 0.508], ["N", 0.5, 0.5, 0.508], ["N", 0.6667, 0.8333, 0.508], ["N", 0.5, 0.0, 0.508], ["N", 0.6667, 0.3333, 0.508], ["N", 0.8333, 0.6667, 0.508], ["N", 0.8333, 0.1667, 0.508], ["Ga", 0.0, 0.5, 0.4679], ["Ga", 0.1667, 0.8333, 0.4679], ["Ga", 0.0, 0.0, 0.4679], ["Ga", 0.1667, 0.3333, 0.4679], ["Ga", 0.3333, 0.6667, 0.4679], ["Ga", 0.3333, 0.1667, 0.4679], ["Ga", 0.5, 0.5, 0.4679], ["Ga", 0.6667, 0.8333, 0.4679], ["Ga", 0.5, 0.0, 0.4679], ["Ga", 0.6667, 0.3333, 0.4679], ["Ga", 0.8333, 0.6667, 0.4679], ["Ga", 0.8333, 0.1667, 0.4679], ["N", 0.1667, 0.6667, 0.4548], ["N", 0.3333, 1.0, 0.4548], ["N", 0.1667, 0.1667, 0.4548], ["N", 0.3333, 0.5, 0.4548], ["N", 0.5, 0.8333, 0.4548], ["N", 0.5, 0.3333, 0.4548], ["N", 0.6667, 0.6667, 0.4548], ["N", 0.8333, 1.0, 0.4548], ["N", 0.6667, 0.1667, 0.4548], ["N", 0.8333, 0.5, 0.4548], ["N", 0.0, 0.8333, 0.4548], ["N", 1.0, 0.3333, 0.4548], ["Ga", 0.1667, 0.6667, 0.4147], ["Ga", 0.3333, 1.0, 0.4147], ["Ga", 0.1667, 0.1667, 0.4147], ["Ga", 0.3333, 0.5, 0.4147], ["Ga", 0.5, 0.8333, 0.4147], ["Ga", 0.5, 0.3333, 0.4147], ["Ga", 0.6667, 0.6667, 0.4147], ["Ga", 0.8333, 1.0, 0.4147], ["Ga", 0.6667, 0.1667, 0.4147], ["Ga", 0.8333, 0.5, 0.4147], ["Ga", 0.0, 0.8333, 0.4147], ["Ga", 1.0, 0.3333, 0.4147], ["N", 0.0, 0.5, 0.4016], ["N", 0.1667, 0.8333, 0.4016], ["N", 0.0, 0.0, 0.4016], ["N", 0.1667, 0.3333, 0.4016], ["N", 0.3333, 0.6667, 0.4016], ["N", 0.3333, 0.1667, 0.4016], ["N", 0.5, 0.5, 0.4016], ["N", 0.6667, 0.8333, 0.4016], ["N", 0.5, 0.0, 0.4016], ["N", 0.6667, 0.3333, 0.4016], ["N", 0.8333, 0.6667, 0.4016], ["N", 0.8333, 0.1667, 0.4016], ["Ga", 0.0, 0.5, 0.3616], ["Ga", 0.1667, 0.8333, 0.3616], ["Ga", 0.0, 0.0, 0.3616], ["Ga", 0.1667, 0.3333, 0.3616], ["Ga", 0.3333, 0.6667, 0.3616], ["Ga", 0.3333, 0.1667, 0.3616], ["Ga", 0.5, 0.5, 0.3616], ["Ga", 0.6667, 0.8333, 0.3616], ["Ga", 0.5, 0.0, 0.3616], ["Ga", 0.6667, 0.3333, 0.3616], ["Ga", 0.8333, 0.6667, 0.3616], ["Ga", 0.8333, 0.1667, 0.3616], ["N", 0.1667, 0.6667, 0.3485], ["N", 0.3333, 1.0, 0.3485], ["N", 0.1667, 0.1667, 0.3485], ["N", 0.3333, 0.5, 0.3485], ["N", 0.5, 0.8333, 0.3485], ["N", 0.5, 0.3333, 0.3485], ["N", 0.6667, 0.6667, 0.3485], ["N", 0.8333, 1.0, 0.3485], ["N", 0.6667, 0.1667, 0.3485], ["N", 0.8333, 0.5, 0.3485], ["N", 0.0, 0.8333, 0.3485], ["N", 1.0, 0.3333, 0.3485], ["H", 0.3333, 1.0, 0.3276], ["H", 0.1667, 0.1667, 0.3276], ["H", 0.3333, 0.5, 0.3276], ["H", 0.5, 0.8333, 0.3276], ["H", 0.6667, 0.6667, 0.3276], ["H", 0.6667, 0.1667, 0.3276], ["H", 0.8333, 0.5, 0.3276], ["H", 0.0, 0.8333, 0.3276], ["H", 1.0, 0.3333, 0.3276], ["Ga", 0.0051, 0.5066, 0.9994], ["Ga", 0.1673, 0.8425, 0.9976], ["Ga", 0.0009, 0.003, 0.0013], ["Ga", 0.1728, 0.3351, 0.0002], ["Ga", 0.3328, 0.6683, 0.0011], ["Ga", 0.3347, 0.1683, 0.0015], ["Ga", 0.5092, 0.5077, 0.0027], ["Ga", 0.6673, 0.8422, 0.9998], ["Ga", 0.505, 0.0087, 0.9993], ["Ga", 0.6693, 0.3429, 0.9983], ["Ga", 0.8425, 0.6791, 0.9983], ["Ga", 0.8407, 0.1777, 0.0007], ["N", 0.17, 0.6757, 0.0124], ["N", 0.3368, 0.0021, 0.0128], ["N", 0.1684, 0.1701, 0.0141], ["N", 0.3374, 0.5006, 0.0133], ["N", 0.5009, 0.8385, 0.0127], ["N", 0.5028, 0.3382, 0.0136], ["N", 0.6738, 0.6782, 0.0128], ["N", 0.8309, 0.0041, 0.0132], ["N", 0.6724, 0.1777, 0.0122], ["N", 0.8374, 0.5081, 0.0119], ["N", 0.0043, 0.8404, 0.014], ["N", 0.0108, 0.3427, 0.0135], ["Ga", 0.1665, 0.6683, 0.0525], ["Ga", 0.3331, 0.9989, 0.0527], ["Ga", 0.1667, 0.1671, 0.0535], ["Ga", 0.3331, 0.4992, 0.0535], ["Ga", 0.5005, 0.8345, 0.0529], ["Ga", 0.5007, 0.3334, 0.0534], ["Ga", 0.6692, 0.6693, 0.0531], ["Ga", 0.8329, 0.0003, 0.0531], ["Ga", 0.6675, 0.1686, 0.0525], ["Ga", 0.8339, 0.5011, 0.0522], ["Ga", 0.0009, 0.8339, 0.0531], ["Ga", 0.0019, 0.335, 0.0532], ["N", 0.0, 0.5, 0.0662], ["N", 0.1667, 0.8333, 0.0662], ["N", 0.0, 0.0, 0.0662], ["N", 0.1667, 0.3333, 0.0662], ["N", 0.3333, 0.6667, 0.0662], ["N", 0.3333, 0.1667, 0.0662], ["N", 0.5, 0.5, 0.0662], ["N", 0.6667, 0.8333, 0.0662], ["N", 0.5, 0.0, 0.0662], ["N", 0.6667, 0.3333, 0.0662], ["N", 0.8333, 0.6667, 0.0662], ["N", 0.8333, 0.1667, 0.0662], ["Ga", 0.0, 0.5, 0.1063], ["Ga", 0.1667, 0.8333, 0.1063], ["Ga", 0.0, 0.0, 0.1063], ["Ga", 0.1667, 0.3333, 0.1063], ["Ga", 0.3333, 0.6667, 0.1063], ["Ga", 0.3333, 0.1667, 0.1063], ["Ga", 0.5, 0.5, 0.1063], ["Ga", 0.6667, 0.8333, 0.1063], ["Ga", 0.5, 0.0, 0.1063], ["Ga", 0.6667, 0.3333, 0.1063], ["Ga", 0.8333, 0.6667, 0.1063], ["Ga", 0.8333, 0.1667, 0.1063], ["N", 0.1667, 0.6667, 0.1194], ["N", 0.3333, 1.0, 0.1194], ["N", 0.1667, 0.1667, 0.1194], ["N", 0.3333, 0.5, 0.1194], ["N", 0.5, 0.8333, 0.1194], ["N", 0.5, 0.3333, 0.1194], ["N", 0.6667, 0.6667, 0.1194], ["N", 0.8333, 1.0, 0.1194], ["N", 0.6667, 0.1667, 0.1194], ["N", 0.8333, 0.5, 0.1194], ["N", 0.0, 0.8333, 0.1194], ["N", 1.0, 0.3333, 0.1194], ["Ga", 0.1667, 0.6667, 0.1595], ["Ga", 0.3333, 1.0, 0.1595], ["Ga", 0.1667, 0.1667, 0.1595], ["Ga", 0.3333, 0.5, 0.1595], ["Ga", 0.5, 0.8333, 0.1595], ["Ga", 0.5, 0.3333, 0.1595], ["Ga", 0.6667, 0.6667, 0.1595], ["Ga", 0.8333, 1.0, 0.1595], ["Ga", 0.6667, 0.1667, 0.1595], ["Ga", 0.8333, 0.5, 0.1595], ["Ga", 0.0, 0.8333, 0.1595], ["Ga", 1.0, 0.3333, 0.1595], ["N", 0.0, 0.5, 0.1726], ["N", 0.1667, 0.8333, 0.1726], ["N", 0.0, 0.0, 0.1726], ["N", 0.1667, 0.3333, 0.1726], ["N", 0.3333, 0.6667, 0.1726], ["N", 0.3333, 0.1667, 0.1726], ["N", 0.5, 0.5, 0.1726], ["N", 0.6667, 0.8333, 0.1726], ["N", 0.5, 0.0, 0.1726], ["N", 0.6667, 0.3333, 0.1726], ["N", 0.8333, 0.6667, 0.1726], ["N", 0.8333, 0.1667, 0.1726], ["Ga", 0.0, 0.5, 0.2126], ["Ga", 0.1667, 0.8333, 0.2126], ["Ga", 0.0, 0.0, 0.2126], ["Ga", 0.1667, 0.3333, 0.2126], ["Ga", 0.3333, 0.6667, 0.2126], ["Ga", 0.3333, 0.1667, 0.2126], ["Ga", 0.5, 0.5, 0.2126], ["Ga", 0.6667, 0.8333, 0.2126], ["Ga", 0.5, 0.0, 0.2126], ["Ga", 0.6667, 0.3333, 0.2126], ["Ga", 0.8333, 0.6667, 0.2126], ["Ga", 0.8333, 0.1667, 0.2126], ["N", 0.1667, 0.6667, 0.2257], ["N", 0.3333, 1.0, 0.2257], ["N", 0.1667, 0.1667, 0.2257], ["N", 0.3333, 0.5, 0.2257], ["N", 0.5, 0.8333, 0.2257], ["N", 0.5, 0.3333, 0.2257], ["N", 0.6667, 0.6667, 0.2257], ["N", 0.8333, 1.0, 0.2257], ["N", 0.6667, 0.1667, 0.2257], ["N", 0.8333, 0.5, 0.2257], ["N", 0.0, 0.8333, 0.2257], ["N", 1.0, 0.3333, 0.2257], ["H", 0.3333, 1.0, 0.2466], ["H", 0.1667, 0.1667, 0.2466], ["H", 0.3333, 0.5, 0.2466], ["H", 0.5, 0.8333, 0.2466], ["H", 0.6667, 0.6667, 0.2466], ["H", 0.6667, 0.1667, 0.2466], ["H", 0.8333, 0.5, 0.2466], ["H", 0.0, 0.8333, 0.2466], ["H", 1.0, 0.3333, 0.2466], ["Si", 0.2028, 0.9109, 0.6869], ["O", 0.4996, 0.832, 0.6553], ["Si", 0.3366, 0.6793, 0.9049], ["O", 0.5272, 0.2436, 0.6933], ["O", 0.624, 0.0793, 0.6773], ["O", 0.1359, 0.8512, 0.7932], ["O", 0.8397, 0.1869, 0.8653], ["O", 0.7011, 0.5425, 0.9181], ["O", 0.5287, 0.9618, 0.8595], ["O", 0.8922, 0.5907, 0.8157], ["O", 0.1831, 0.566, 0.9146], ["O", 0.916, 0.8963, 0.6098], ["Ge", 0.4866, 0.6562, 0.9486], ["O", 0.5544, 0.5185, 0.8574], ["O", 0.5835, 0.4372, 0.7206], ["Si", 0.596, 0.4535, 0.9424], ["Si", 0.6321, 0.9385, 0.6749], ["Ge", 0.0296, 0.5414, 0.9295], ["O", 0.4609, 0.5534, 0.6555], ["Si", 0.2911, 0.2388, 0.942], ["O", 0.6282, 0.8461, 0.6091], ["O", 0.6704, 0.7077, 0.7402], ["O", 0.6154, 0.8349, 0.9568], ["O", 0.4028, 0.2237, 0.852], ["O", 0.4387, 0.4561, 0.7637], ["Ge", 0.5537, 0.9438, 0.9372], ["O", 0.7936, 0.1522, 0.6137], ["Ge", 0.6087, 0.5315, 0.7496], ["O", 0.989, 0.0134, 0.782], ["O", 0.1389, 0.8567, 0.9612], ["O", 0.1659, 0.9994, 0.7084], ["O", 0.8309, 0.1411, 0.7159], ["Si", 0.0183, 0.1713, 0.7906], ["Ge", 0.0444, 0.053, 0.7078], ["O", 0.9724, 0.1458, 0.9194], ["O", 0.3659, 0.9634, 0.691], ["Si", 0.9418, 0.6541, 0.679], ["O", 0.1854, 0.9506, 0.6553], ["O", 0.0258, 0.5005, 0.9631], ["O", 0.9244, 0.8276, 0.8306], ["Si", 0.6703, 0.4096, 0.6966], ["O", 0.825, 0.5803, 0.7016], ["O", 0.2035, 0.4009, 0.6439], ["O", 0.2766, 0.2145, 0.6441], ["Si", 0.5367, 0.5894, 0.8295], ["O", 0.6751, 0.0335, 0.9118], ["O", 0.0731, 0.1676, 0.7344], ["Si", 0.3546, 0.5023, 0.6306], ["O", 0.6455, 0.3772, 0.8211], ["O", 0.1655, 0.0776, 0.8252], ["O", 0.3625, 0.6455, 0.6147], ["Si", 0.9141, 0.0984, 0.8531], ["O", 0.0009, 0.6801, 0.9222], ["Ge", 0.6905, 0.0295, 0.8762], ["O", 0.1745, 0.2864, 0.9577], ["O", 0.985, 0.8916, 0.9171], ["Si", 0.8656, 0.7631, 0.6289], ["O", 0.4185, 0.8985, 0.6068], ["Si", 0.9519, 0.7017, 0.8412], ["Si", 0.8755, 0.2821, 0.6965], ["Ge", 0.4337, 0.7922, 0.8457], ["O", 0.8616, 0.7243, 0.962], ["O", 0.0154, 0.3708, 0.7173], ["O", 0.9363, 0.5372, 0.6575], ["O", 0.2553, 0.0462, 0.6051], ["Si", 0.2343, 0.8482, 0.8183], ["O", 0.3855, 0.2461, 0.7974], ["O", 0.0433, 0.0993, 0.8696], ["Si", 0.9992, 0.7988, 0.9423], ["O", 0.4374, 0.3665, 0.9306], ["O", 0.6969, 0.6662, 0.6313], ["O", 0.9578, 0.1504, 0.8217], ["O", 0.6754, 0.694, 0.685], ["Si", 0.7163, 0.7928, 0.7114], ["O", 0.5328, 0.0376, 0.9623], ["Si", 0.3323, 0.1429, 0.8239], ["O", 0.2221, 0.1527, 0.9145], ["Si", 0.1464, 0.2358, 0.6511], ["O", 0.6659, 0.6204, 0.8094], ["O", 0.3254, 0.77, 0.8176], ["O", 0.9357, 0.2191, 0.7691], ["O", 0.3384, 0.6304, 0.9649], ["O", 0.0149, 0.1568, 0.6301], ["O", 0.8825, 0.9032, 0.7107], ["Ge", 0.876, 0.4884, 0.6248], ["O", 0.6419, 0.4589, 0.6655], ["Ge", 0.5688, 0.3681, 0.8533], ["O", 0.709, 0.3756, 0.6125], ["O", 0.4509, 0.1159, 0.6455], ["Ge", 0.8001, 0.5023, 0.8951], ["O", 0.3567, 0.0105, 0.8218], ["O", 0.9239, 0.7664, 0.659], ["O", 0.6646, 0.3512, 0.8792], ["Si", 0.6197, 0.5888, 0.6601], ["O", 0.7771, 0.9445, 0.8615], ["O", 0.9899, 0.0255, 0.9647], ["Si", 0.7339, 0.521, 0.8037], ["O", 0.5442, 0.7356, 0.8346], ["O", 0.628, 0.8715, 0.7043], ["Ge", 0.0493, 0.0579, 0.9037], ["Si", 0.9672, 0.2297, 0.7363], ["O", 0.0077, 0.4749, 0.6086], ["O", 0.3978, 0.8315, 0.9199], ["Si", 0.8655, 0.1379, 0.6413], ["Si", 0.4855, 0.8173, 0.6228], ["O", 0.8891, 0.202, 0.9647], ["O", 0.902, 0.2607, 0.6641], ["O", 0.9035, 0.6589, 0.6094], ["O", 0.18, 0.2935, 0.7873], ["O", 0.6541, 0.3806, 0.9623], ["Si", 0.3481, 0.3683, 0.7899], ["O", 0.4521, 0.6316, 0.9139], ["O", 0.1218, 0.773, 0.8434], ["O", 0.7763, 0.9891, 0.6574], ["O", 0.7235, 0.5044, 0.7708], ["O", 0.5598, 0.559, 0.9631], ["Si", 0.2958, 0.0814, 0.6372], ["Si", 0.4937, 0.1068, 0.6776], ["O", 0.3936, 0.4273, 0.6066], ["O", 0.3288, 0.1621, 0.9649], ["O", 0.3301, 0.6851, 0.8721], ["O", 0.0997, 0.7455, 0.6908], ["O", 0.7752, 0.3439, 0.6985], ["Si", 0.9967, 0.1627, 0.9518], ["Ge", 0.0443, 0.9351, 0.8058], ["O", 0.8741, 0.6306, 0.8694], ["O", 0.39, 0.4772, 0.8153], ["O", 0.0845, 0.1712, 0.6806], ["O", 0.8912, 0.424, 0.9085]]}, "structure_after_r2scan": {"lattice_angstrom": [[9.567, 5.524, 0.0], [-9.567, 5.524, 0.0], [0.0, 0.0, 48.864]], "sites_fractional": [["Ga", 0.0005, 0.493, 0.5731], ["Ga", 0.175, 0.846, 0.5742], ["Ga", 0.9864, 0.9828, 0.5778], ["Ga", 0.1765, 0.3327, 0.5729], ["Ga", 0.3318, 0.6651, 0.5722], ["Ga", 0.3212, 0.1474, 0.5736], ["Ga", 0.4831, 0.487, 0.5736], ["Ga", 0.6617, 0.8269, 0.5749], ["Ga", 0.4951, 0.9868, 0.5738], ["Ga", 0.6668, 0.3294, 0.5759], ["Ga", 0.8378, 0.6581, 0.5729], ["Ga", 0.8264, 0.1603, 0.5776], ["N", 0.1656, 0.6695, 0.5627], ["N", 0.3391, 0.9973, 0.5583], ["N", 0.1574, 0.1556, 0.5628], ["N", 0.3308, 0.5029, 0.5577], ["N", 0.4988, 0.8255, 0.5587], ["N", 0.492, 0.3229, 0.5635], ["N", 0.663, 0.6554, 0.5635], ["N", 0.8293, 0.9952, 0.5626], ["N", 0.6614, 0.1608, 0.5622], ["N", 0.8326, 0.4917, 0.5598], ["N", 0.0015, 0.8298, 0.5609], ["N", 0.0014, 0.3236, 0.5623], ["Ga", 0.1666, 0.6679, 0.5215], ["Ga", 0.3346, 0.9995, 0.5198], ["Ga", 0.1643, 0.1643, 0.5218], ["Ga", 0.3331, 0.501, 0.5192], ["Ga", 0.5001, 0.8329, 0.5201], ["Ga", 0.4995, 0.3314, 0.5219], ["Ga", 0.6659, 0.6657, 0.5219], ["Ga", 0.8332, 0.0002, 0.5223], ["Ga", 0.6659, 0.1657, 0.522], ["Ga", 0.8329, 0.4987, 0.5207], ["Ga", 0.0008, 0.8339, 0.5212], ["Ga", 0.9995, 0.3307, 0.5218], ["N", 0.0, 0.5, 0.508], ["N", 0.1667, 0.8333, 0.508], ["N", 0.0, 0.0, 0.508], ["N", 0.1667, 0.3333, 0.508], ["N", 0.3333, 0.6667, 0.508], ["N", 0.3333, 0.1667, 0.508], ["N", 0.5, 0.5, 0.508], ["N", 0.6667, 0.8333, 0.508], ["N", 0.5, 0.0, 0.508], ["N", 0.6667, 0.3333, 0.508], ["N", 0.8333, 0.6667, 0.508], ["N", 0.8333, 0.1667, 0.508], ["Ga", 0.0, 0.5, 0.4679], ["Ga", 0.1667, 0.8333, 0.4679], ["Ga", 0.0, 0.0, 0.4679], ["Ga", 0.1667, 0.3333, 0.4679], ["Ga", 0.3333, 0.6667, 0.4679], ["Ga", 0.3333, 0.1667, 0.4679], ["Ga", 0.5, 0.5, 0.4679], ["Ga", 0.6667, 0.8333, 0.4679], ["Ga", 0.5, 0.0, 0.4679], ["Ga", 0.6667, 0.3333, 0.4679], ["Ga", 0.8333, 0.6667, 0.4679], ["Ga", 0.8333, 0.1667, 0.4679], ["N", 0.1667, 0.6667, 0.4548], ["N", 0.3333, 1.0, 0.4548], ["N", 0.1667, 0.1667, 0.4548], ["N", 0.3333, 0.5, 0.4548], ["N", 0.5, 0.8333, 0.4548], ["N", 0.5, 0.3333, 0.4548], ["N", 0.6667, 0.6667, 0.4548], ["N", 0.8333, 1.0, 0.4548], ["N", 0.6667, 0.1667, 0.4548], ["N", 0.8333, 0.5, 0.4548], ["N", 0.0, 0.8333, 0.4548], ["N", 1.0, 0.3333, 0.4548], ["Ga", 0.1667, 0.6667, 0.4147], ["Ga", 0.3333, 1.0, 0.4147], ["Ga", 0.1667, 0.1667, 0.4147], ["Ga", 0.3333, 0.5, 0.4147], ["Ga", 0.5, 0.8333, 0.4147], ["Ga", 0.5, 0.3333, 0.4147], ["Ga", 0.6667, 0.6667, 0.4147], ["Ga", 0.8333, 1.0, 0.4147], ["Ga", 0.6667, 0.1667, 0.4147], ["Ga", 0.8333, 0.5, 0.4147], ["Ga", 0.0, 0.8333, 0.4147], ["Ga", 1.0, 0.3333, 0.4147], ["N", 0.0, 0.5, 0.4016], ["N", 0.1667, 0.8333, 0.4016], ["N", 0.0, 0.0, 0.4016], ["N", 0.1667, 0.3333, 0.4016], ["N", 0.3333, 0.6667, 0.4016], ["N", 0.3333, 0.1667, 0.4016], ["N", 0.5, 0.5, 0.4016], ["N", 0.6667, 0.8333, 0.4016], ["N", 0.5, 0.0, 0.4016], ["N", 0.6667, 0.3333, 0.4016], ["N", 0.8333, 0.6667, 0.4016], ["N", 0.8333, 0.1667, 0.4016], ["Ga", 0.0, 0.5, 0.3616], ["Ga", 0.1667, 0.8333, 0.3616], ["Ga", 0.0, 0.0, 0.3616], ["Ga", 0.1667, 0.3333, 0.3616], ["Ga", 0.3333, 0.6667, 0.3616], ["Ga", 0.3333, 0.1667, 0.3616], ["Ga", 0.5, 0.5, 0.3616], ["Ga", 0.6667, 0.8333, 0.3616], ["Ga", 0.5, 0.0, 0.3616], ["Ga", 0.6667, 0.3333, 0.3616], ["Ga", 0.8333, 0.6667, 0.3616], ["Ga", 0.8333, 0.1667, 0.3616], ["N", 0.1667, 0.6667, 0.3485], ["N", 0.3333, 1.0, 0.3485], ["N", 0.1667, 0.1667, 0.3485], ["N", 0.3333, 0.5, 0.3485], ["N", 0.5, 0.8333, 0.3485], ["N", 0.5, 0.3333, 0.3485], ["N", 0.6667, 0.6667, 0.3485], ["N", 0.8333, 1.0, 0.3485], ["N", 0.6667, 0.1667, 0.3485], ["N", 0.8333, 0.5, 0.3485], ["N", 0.0, 0.8333, 0.3485], ["N", 1.0, 0.3333, 0.3485], ["H", 0.3333, 1.0, 0.3276], ["H", 0.1667, 0.1667, 0.3276], ["H", 0.3333, 0.5, 0.3276], ["H", 0.5, 0.8333, 0.3276], ["H", 0.6667, 0.6667, 0.3276], ["H", 0.6667, 0.1667, 0.3276], ["H", 0.8333, 0.5, 0.3276], ["H", 0.0, 0.8333, 0.3276], ["H", 1.0, 0.3333, 0.3276], ["Ga", 0.0023, 0.5055, 0.9989], ["Ga", 0.1647, 0.8427, 0.9977], ["Ga", 0.9984, 0.0027, 0.0015], ["Ga", 0.1693, 0.3343, 0.9998], ["Ga", 0.3305, 0.6672, 0.001], ["Ga", 0.3319, 0.1685, 0.0017], ["Ga", 0.5066, 0.5074, 0.0025], ["Ga", 0.6653, 0.8417, 0.9998], ["Ga", 0.5015, 0.0075, 0.9997], ["Ga", 0.6661, 0.342, 0.9983], ["Ga", 0.8406, 0.6785, 0.9981], ["Ga", 0.8368, 0.1762, 0.0012], ["N", 0.1676, 0.675, 0.0121], ["N", 0.3341, 0.0024, 0.013], ["N", 0.1655, 0.1699, 0.0142], ["N", 0.3349, 0.4996, 0.0133], ["N", 0.4987, 0.8375, 0.0128], ["N", 0.5005, 0.3384, 0.0137], ["N", 0.6719, 0.6776, 0.0126], ["N", 0.8286, 0.0035, 0.0136], ["N", 0.6691, 0.1769, 0.0124], ["N", 0.8349, 0.5071, 0.0118], ["N", 0.0014, 0.8397, 0.0141], ["N", 0.0079, 0.3422, 0.0135], ["Ga", 0.1661, 0.6682, 0.0523], ["Ga", 0.3327, 0.999, 0.0527], ["Ga", 0.1664, 0.1673, 0.0535], ["Ga", 0.3327, 0.4989, 0.0534], ["Ga", 0.5001, 0.8342, 0.053], ["Ga", 0.5004, 0.3336, 0.0533], ["Ga", 0.6691, 0.6693, 0.053], ["Ga", 0.8324, 0.0, 0.0533], ["Ga", 0.6669, 0.1685, 0.0526], ["Ga", 0.8336, 0.5011, 0.052], ["Ga", 0.0004, 0.8337, 0.0531], ["Ga", 0.0018, 0.3351, 0.0531], ["N", 0.0, 0.5, 0.0662], ["N", 0.1667, 0.8333, 0.0662], ["N", 0.0, 0.0, 0.0662], ["N", 0.1667, 0.3333, 0.0662], ["N", 0.3333, 0.6667, 0.0662], ["N", 0.3333, 0.1667, 0.0662], ["N", 0.5, 0.5, 0.0662], ["N", 0.6667, 0.8333, 0.0662], ["N", 0.5, 0.0, 0.0662], ["N", 0.6667, 0.3333, 0.0662], ["N", 0.8333, 0.6667, 0.0662], ["N", 0.8333, 0.1667, 0.0662], ["Ga", 0.0, 0.5, 0.1063], ["Ga", 0.1667, 0.8333, 0.1063], ["Ga", 0.0, 0.0, 0.1063], ["Ga", 0.1667, 0.3333, 0.1063], ["Ga", 0.3333, 0.6667, 0.1063], ["Ga", 0.3333, 0.1667, 0.1063], ["Ga", 0.5, 0.5, 0.1063], ["Ga", 0.6667, 0.8333, 0.1063], ["Ga", 0.5, 0.0, 0.1063], ["Ga", 0.6667, 0.3333, 0.1063], ["Ga", 0.8333, 0.6667, 0.1063], ["Ga", 0.8333, 0.1667, 0.1063], ["N", 0.1667, 0.6667, 0.1194], ["N", 0.3333, 1.0, 0.1194], ["N", 0.1667, 0.1667, 0.1194], ["N", 0.3333, 0.5, 0.1194], ["N", 0.5, 0.8333, 0.1194], ["N", 0.5, 0.3333, 0.1194], ["N", 0.6667, 0.6667, 0.1194], ["N", 0.8333, 1.0, 0.1194], ["N", 0.6667, 0.1667, 0.1194], ["N", 0.8333, 0.5, 0.1194], ["N", 0.0, 0.8333, 0.1194], ["N", 1.0, 0.3333, 0.1194], ["Ga", 0.1667, 0.6667, 0.1595], ["Ga", 0.3333, 1.0, 0.1595], ["Ga", 0.1667, 0.1667, 0.1595], ["Ga", 0.3333, 0.5, 0.1595], ["Ga", 0.5, 0.8333, 0.1595], ["Ga", 0.5, 0.3333, 0.1595], ["Ga", 0.6667, 0.6667, 0.1595], ["Ga", 0.8333, 1.0, 0.1595], ["Ga", 0.6667, 0.1667, 0.1595], ["Ga", 0.8333, 0.5, 0.1595], ["Ga", 0.0, 0.8333, 0.1595], ["Ga", 1.0, 0.3333, 0.1595], ["N", 0.0, 0.5, 0.1726], ["N", 0.1667, 0.8333, 0.1726], ["N", 0.0, 0.0, 0.1726], ["N", 0.1667, 0.3333, 0.1726], ["N", 0.3333, 0.6667, 0.1726], ["N", 0.3333, 0.1667, 0.1726], ["N", 0.5, 0.5, 0.1726], ["N", 0.6667, 0.8333, 0.1726], ["N", 0.5, 0.0, 0.1726], ["N", 0.6667, 0.3333, 0.1726], ["N", 0.8333, 0.6667, 0.1726], ["N", 0.8333, 0.1667, 0.1726], ["Ga", 0.0, 0.5, 0.2126], ["Ga", 0.1667, 0.8333, 0.2126], ["Ga", 0.0, 0.0, 0.2126], ["Ga", 0.1667, 0.3333, 0.2126], ["Ga", 0.3333, 0.6667, 0.2126], ["Ga", 0.3333, 0.1667, 0.2126], ["Ga", 0.5, 0.5, 0.2126], ["Ga", 0.6667, 0.8333, 0.2126], ["Ga", 0.5, 0.0, 0.2126], ["Ga", 0.6667, 0.3333, 0.2126], ["Ga", 0.8333, 0.6667, 0.2126], ["Ga", 0.8333, 0.1667, 0.2126], ["N", 0.1667, 0.6667, 0.2257], ["N", 0.3333, 1.0, 0.2257], ["N", 0.1667, 0.1667, 0.2257], ["N", 0.3333, 0.5, 0.2257], ["N", 0.5, 0.8333, 0.2257], ["N", 0.5, 0.3333, 0.2257], ["N", 0.6667, 0.6667, 0.2257], ["N", 0.8333, 1.0, 0.2257], ["N", 0.6667, 0.1667, 0.2257], ["N", 0.8333, 0.5, 0.2257], ["N", 0.0, 0.8333, 0.2257], ["N", 1.0, 0.3333, 0.2257], ["H", 0.3333, 1.0, 0.2466], ["H", 0.1667, 0.1667, 0.2466], ["H", 0.3333, 0.5, 0.2466], ["H", 0.5, 0.8333, 0.2466], ["H", 0.6667, 0.6667, 0.2466], ["H", 0.6667, 0.1667, 0.2466], ["H", 0.8333, 0.5, 0.2466], ["H", 0.0, 0.8333, 0.2466], ["H", 1.0, 0.3333, 0.2466], ["Si", 0.1745, 0.8924, 0.6871], ["O", 0.4721, 0.8123, 0.6551], ["Si", 0.3294, 0.6777, 0.9047], ["O", 0.4971, 0.2293, 0.6916], ["O", 0.5936, 0.0642, 0.6756], ["O", 0.1243, 0.8553, 0.794], ["O", 0.831, 0.1939, 0.8663], ["O", 0.6944, 0.5374, 0.9182], ["O", 0.5201, 0.9673, 0.8595], ["O", 0.8776, 0.5909, 0.8151], ["O", 0.1773, 0.5584, 0.9144], ["O", 0.9079, 0.8905, 0.6109], ["Ge", 0.4828, 0.6559, 0.948], ["O", 0.5464, 0.5228, 0.8577], ["O", 0.5547, 0.4155, 0.7216], ["Si", 0.5883, 0.4501, 0.9424], ["Si", 0.604, 0.9245, 0.6741], ["Ge", 0.0256, 0.5403, 0.929], ["O", 0.4417, 0.5253, 0.6495], ["Si", 0.2817, 0.2391, 0.9421], ["O", 0.6034, 0.8186, 0.6096], ["O", 0.6418, 0.6922, 0.7385], ["O", 0.6093, 0.8349, 0.9565], ["O", 0.3873, 0.2282, 0.8529], ["O", 0.4209, 0.4543, 0.7646], ["Ge", 0.544, 0.9421, 0.9373], ["O", 0.7628, 0.1393, 0.613], ["Ge", 0.5859, 0.5199, 0.7493], ["O", 0.9726, 0.0126, 0.7835], ["O", 0.1368, 0.8626, 0.9617], ["O", 0.1379, 0.9835, 0.7077], ["O", 0.8029, 0.1266, 0.7164], ["Si", 0.0027, 0.1714, 0.7912], ["Ge", 0.0143, 0.0343, 0.7071], ["O", 0.9592, 0.1386, 0.9198], ["O", 0.3386, 0.9486, 0.6905], ["Si", 0.9143, 0.6381, 0.6802], ["O", 0.1549, 0.9238, 0.6548], ["O", 0.0173, 0.4948, 0.9626], ["O", 0.9125, 0.8263, 0.8319], ["Si", 0.6416, 0.3933, 0.6968], ["O", 0.795, 0.5653, 0.7024], ["O", 0.1775, 0.3839, 0.6464], ["O", 0.2334, 0.1822, 0.6395], ["Si", 0.525, 0.5915, 0.8298], ["O", 0.6636, 0.0365, 0.912], ["O", 0.0449, 0.1502, 0.7334], ["Si", 0.3165, 0.482, 0.6293], ["O", 0.6317, 0.3776, 0.8212], ["O", 0.1495, 0.0788, 0.8264], ["O", 0.3345, 0.63, 0.6144], ["Si", 0.9048, 0.1051, 0.8539], ["O", 0.0111, 0.6869, 0.9221], ["Ge", 0.6806, 0.0355, 0.8764], ["O", 0.1635, 0.2836, 0.9577], ["O", 0.9798, 0.8901, 0.9171], ["Si", 0.8527, 0.7535, 0.6293], ["O", 0.4056, 0.888, 0.6059], ["Si", 0.939, 0.6979, 0.8411], ["Si", 0.8469, 0.2674, 0.6969], ["Ge", 0.4261, 0.7977, 0.8456], ["O", 0.8607, 0.7188, 0.9617], ["O", 0.9898, 0.356, 0.7167], ["O", 0.9123, 0.5229, 0.6587], ["O", 0.2259, 0.0091, 0.6031], ["Si", 0.2223, 0.8498, 0.8189], ["O", 0.369, 0.2465, 0.7985], ["O", 0.0345, 0.1052, 0.8701], ["Si", 0.999, 0.7991, 0.9421], ["O", 0.4286, 0.3667, 0.9309], ["O", 0.6845, 0.6508, 0.6299], ["O", 0.9453, 0.1561, 0.8225], ["O", 0.6382, 0.678, 0.683], ["Si", 0.6864, 0.7763, 0.7098], ["O", 0.5215, 0.0329, 0.9628], ["Si", 0.3161, 0.1442, 0.8251], ["O", 0.2118, 0.1519, 0.9149], ["Si", 0.1143, 0.215, 0.65], ["O", 0.6512, 0.6198, 0.8092], ["O", 0.3171, 0.7756, 0.8177], ["O", 0.9183, 0.2133, 0.7689], ["O", 0.3347, 0.6252, 0.9651], ["O", 0.9839, 0.1501, 0.6287], ["O", 0.8535, 0.8835, 0.709], ["Ge", 0.862, 0.4808, 0.6253], ["O", 0.6215, 0.4452, 0.6653], ["Ge", 0.5554, 0.3695, 0.8533], ["O", 0.6956, 0.3722, 0.6124], ["O", 0.4168, 0.0968, 0.6444], ["Ge", 0.7869, 0.4934, 0.8944], ["O", 0.3414, 0.0123, 0.8237], ["O", 0.8974, 0.7513, 0.6603], ["O", 0.6493, 0.345, 0.8787], ["Si", 0.6, 0.5736, 0.658], ["O", 0.7682, 0.9509, 0.8622], ["O", 0.9824, 0.022, 0.9651], ["Si", 0.7188, 0.5203, 0.8034], ["O", 0.5355, 0.7394, 0.8347], ["O", 0.6026, 0.8606, 0.7037], ["Ge", 0.0396, 0.0558, 0.9036], ["Si", 0.9425, 0.2161, 0.736], ["O", 0.9934, 0.4651, 0.6097], ["O", 0.3861, 0.8266, 0.9209], ["Si", 0.8346, 0.1273, 0.6409], ["Si", 0.4627, 0.7994, 0.6225], ["O", 0.8766, 0.194, 0.9651], ["O", 0.8712, 0.2468, 0.6643], ["O", 0.8989, 0.6548, 0.6101], ["O", 0.1639, 0.2944, 0.7878], ["O", 0.6432, 0.375, 0.9624], ["Si", 0.3319, 0.3685, 0.791], ["O", 0.4482, 0.6335, 0.9133], ["O", 0.1086, 0.768, 0.8435], ["O", 0.7479, 0.9765, 0.6564], ["O", 0.7053, 0.5012, 0.7705], ["O", 0.5565, 0.5591, 0.963], ["Si", 0.2597, 0.0515, 0.6357], ["Si", 0.4635, 0.0917, 0.6765], ["O", 0.3244, 0.3955, 0.6026], ["O", 0.3206, 0.1649, 0.9652], ["O", 0.3243, 0.69, 0.8721], ["O", 0.0722, 0.7281, 0.6922], ["O", 0.745, 0.3267, 0.7], ["Si", 0.9859, 0.1573, 0.952], ["Ge", 0.0305, 0.9355, 0.807], ["O", 0.8628, 0.6239, 0.8693], ["O", 0.3759, 0.4781, 0.8164], ["O", 0.0533, 0.1462, 0.6789], ["O", 0.8826, 0.4235, 0.9089]]}, "definitions": "The barrier for holes is the channel's valence edge less the insulator's, and that for electrons is the insulator's conduction edge less the channel's. By our own rule, the glass's valence edge passes over one filled level for every 20 anions, which in oxides usually puts it 0.2 to 0.7 eV under the highest, and with nitrogen can put it further. Its conduction edge passes over up to as many empty levels that are spread over fewer than ten atoms.", "run_times": ["r²SCAN and HSE06 on the channel's crystal (4 atoms): 11 s on 16 vCPUs (Intel Xeon).", "melt, quench and vibrations of the glass with PET-MAD, 6 runs (120 atoms): 1,180 to 2,224 s each on 4 vCPUs (AMD EPYC, Intel Xeon).", "r²SCAN relaxation of the glass in the DFT code, 6 runs (120 atoms): 95 to 246 s each on 16 vCPUs (AMD EPYC, Intel Xeon).", "levels of the glass in the DFT code, once with HSE06 and twice with dielectric-dependent PBE0, 6 runs (120 atoms): 286 to 622 s each on 16 vCPUs (AMD EPYC).", "melt and quench of the insulator on the channel with PET-MAD, 10 runs (297 atoms): 707 to 2,420 s each on 16 vCPUs (AMD EPYC, Intel Xeon).", "r²SCAN relaxation of the stack in the DFT code, 10 runs (387 atoms): 380 to 1,516 s each on 16 vCPUs (AMD EPYC, Intel Xeon)."]}